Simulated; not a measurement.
{"formula": "LaNi2Al5", "space_group": "Immm", "property": "surface energy and work function", "of": {"face": "(0 1 1)", "termination": "half a plane of La, with Al at 0.85 Å beneath it as cut"}, "method": {"name": "r²SCAN on a slab", "program": "dft", "known_error": "In our r²SCAN tests, work functions were 0.2 eV too low on average and up to 0.7 (37 faces of 16 crystals), and five elements' mean surface energies within 21% of measurement; compounds' are untested."}, "notes": ["The slab has no spin, so any moment that Ni would take up at the face is left out.", "The surface stress is rough: in our test on one face of a metal, it went from 0.8 to 1.9 N/m with the mesh and the thickness.", "The cut leaves half of one plane on each side, and a face that ends in a whole plane can have very different values.", "The cut breaks 29.2 La–Al (3.35 to 3.53 Å), 8.4 Al–Al (2.78 Å), 8.4 La–Ni (3.25 Å) and 8.4 Ni–Al (2.40 Å) bonds per nm², for the two new faces together.", "The slab is bare and stoichiometric. A learned potential (PET-OMat) chose its cut and starting positions, from which r²SCAN relaxed it. A reconstruction may have been missed, and no other thickness was tried."], "structure": {"cell": {"a": 4.01, "b": 7.014, "c": 9.668}, "sites": [["La", "2a", 0, 0, 0], ["Ni", "4j", 0.5, 0, 0.2648], ["Al", "2d", 0.5, 0, 0.5], ["Al", "8l", 0, 0.1889, 0.3389]], "relaxed_in": "r²SCAN", "starting_structure": "a calculated one from the Materials Project", "slab": {"atoms": 48, "thickness_A": 17.0, "surface_cell": {"a": 4.01, "b": 11.94, "gamma": 90.0}}}, "values": {"surface_energy_J_per_m2": 1.68, "work_function_eV": 3.24, "tensile_surface_stress_averaged_over_directions_N_per_m": 1.4, "outer_atoms_move_out_from_slab_middle_A": {"La": -0.31}}, "ground_state": {"method": "r²SCAN", "program": "dft", "energy_above_hull_meV_per_atom": 0, "magnetic_order": "none"}, "notes_on_the_results": {"notes": ["Another cut of this face gives 1.73 J/m², as the mean of its two sides."]}, "run_times": {"this_property": ["The learned potential PET-OMat, first guess at the structure, which DFT may not use (8 atoms): 11 s on 4 vCPUs (AMD EPYC).", "The learned potential PET-OMat, screening and relaxations of candidate slabs, 3 runs (at most 112 atoms): from 24 s (1 face) to 3.1 min (13 faces) on 16 vCPUs (AMD EPYC), summing to 4.2 min.", "r²SCAN relaxation in a fixed cell, 4 runs (cell with vacuum): from 39 s (48 atoms, 24 k-points, 4 steps) to 53 s (48 atoms, 36 k-points, 5 steps) on 16 vCPUs (AMD EPYC), summing to 3.0 min.", "r²SCAN single point, 8 runs: from 14 s (8 atoms, 1,664 k-points) to 76 s (24 atoms, 196 k-points, cell with vacuum) on 16 vCPUs (AMD EPYC), summing to 5.6 min.", "Together these used 3.4 vCPU-hours.", "These runs were for 4 cuts of its faces together."]}}